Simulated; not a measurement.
{"formula": "SrRh3Ga2", "space_group": "P6/mmm", "property": "orbital make-up of the electronic states", "method": {"name": "r²SCAN, with Löwdin's projections of the states", "program": "our DFT code", "known_error": "In our tests on 61 crystals, our DFT code and VASP agreed within 0.05 eV on a centre and 1 point on a share nine times in ten, but another choice of orbitals often changes a share by 10 to 60% of itself, and typically moves a centre by 0.1 eV, or by 0.3 for an early metal's d and 0.7 for a metal's p."}, "notes": ["Our DFT code projects the states on free atoms' orbitals, made orthogonal by Löwdin's method, and our own script averages over energy, so counts and shares are approximate.", "A shell's centre is the mean energy of the middle 80% of its filled states, over all its element's atoms, and its marks are the means around their 10% and 90% points. Its count includes its share of the bonds, so a formally empty shell has one too.", "Energies are from the Fermi level, and states are counted down to −12 eV, or −17 for Ga 4s and Ga 4p. A shell may have gaps between its marks, so its centre is a mean and needn't be a level. Weight in a distant band can pull a mark far out, and the centre too.", "Densities of states are of both spins, and are converged to about 5%, except beside narrow peaks and in dips. Those at the Fermi level are averaged over about 0.1 eV, so beside a steep edge they take in its tail.", "The rest of the states lies in shells that aren't named, such as most elements' outer s, or in no orbital, as between the atoms. Most metals' empty p shells aren't projected on, so their neighbours' counts and shares take in part of that weight.", "The empty d shell of Sr is projected on for the shares, and not for the counts.", "The d shell of Sr is wide enough to take in part of the neighbours' states, so its weight at the Fermi level can be too high."], "values": {"filled_shells": {"Rh 4d": {"electrons_per_atom": 8.5, "centre_eV": -2.06, "lower_mark_eV": -4.1, "upper_mark_eV": -0.7}, "Ga 4s": {"electrons_per_atom": 1.2, "centre_eV": -6.83, "lower_mark_eV": -8.4, "upper_mark_eV": -2.7}, "Ga 4p": {"electrons_per_atom": 2.1, "centre_eV": -3.11, "lower_mark_eV": -5.6, "upper_mark_eV": -0.9}}, "states_at_the_fermi_level_per_eV_per_atom": 0.44, "mean_states_per_eV_per_atom_in_ranges_from_the_fermi_level": {"−1.5 to 0 eV": 1.19, "−0.3 to 0 eV": 0.51, "0 to 0.3 eV": 0.43, "0 to 1.5 eV": 0.33}, "shares_at_the_fermi_level_percent": {"Rh 4d": 62, "Ga 4p": 20, "Sr 4d": 7, "Ga 4s": 3, "the rest": 8}, "states_at_the_fermi_level_per_eV_per_atom_of_its_element": {"Sr 4d": 0.17, "Rh 4d": 0.54, "Ga 4s": 0.043, "Ga 4p": 0.26}}, "structure": {"cell": {"a": 5.689, "c": 3.779}, "sites": [["Sr", "1a", 0, 0, 0], ["Rh", "3g", 0.5, 0, 0.5], ["Ga", "2c", "1/3", "2/3", 0]], "relaxed_in": "r²SCAN", "starting_structure": "a calculated one from the Open Quantum Materials Database"}, "ground_state": {"method": "r²SCAN", "program": "our DFT code", "energy_above_hull_meV_per_atom": 0, "magnetic_order": "none"}, "notes_on_the_results": {"notes": ["Within 1.5 eV of the Fermi level the density of states, per eV and atom and averaged over about 0.1 eV, is highest (1.98) at −0.95 eV. Within 1.5 eV of the Fermi level it is lowest (0.16) at +1.35 eV."]}, "run_times": {"this_property": ["Our DFT code, r²SCAN single point with density of states, 2 runs (6 atoms, 441 k-points, 2,873-point k-mesh for the density of states): 22 to 25 s each on 4 vCPUs (AMD EPYC).", "Of these, the runs added for the analysis of the shells (methods run: r²SCAN) used 1.7 vCPU-minutes.", "Of these, the runs added for the analysis of the Fermi level (methods run: r²SCAN) used 88 vCPU-seconds.", "A calculation may also rest on runs that weren't added for it."]}}